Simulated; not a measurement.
{"formula": "Cm2ReO5", "space_group": "I4/m", "property": "relaxed structure and formation energy", "method": {"name": "r²SCAN", "program": "dft", "known_error": "On compounds of Pa to Cm in our tests, with or without rVV10, it missed over 50 measured formation enthalpies by 0.07 to 0.08 eV per atom and 147 volumes by 2.2% on average."}, "notes": ["DFT took every step of the relaxation. No distortion of lower symmetry was looked for, except any that an order of spins or orbitals brings, so the crystal may be unstable against one.", "The values with spin–orbit coupling rest on a further run, with no atom moved and the spins started along c. All the others leave it out. With Pa to Cm we haven't tested the coupling's effect on the formation energy against measurement, and it can differ much between functionals and between programs.", "The hull is built from a list of measured and predicted phases of these elements, in the same method. Most of those were relaxed by a learned potential and then loosely by DFT, which in a few left the potential's cell as it was.", "In our tests the cohesive energies of 22 transition metals missed by 0.4 eV per atom on average, and a compound carries its elements' errors in proportion.", "In our tests the cohesive energies of Th to Cm missed by up to 1 eV per atom.", "The density takes Cm's mass number as 247.", "A label such as O1 counts that element's sites, in the structure's order.", "Nearly all the compounds of Cm from which the hull is built are copies of like elements' compounds, so a missing competing phase is likelier than usual.", "Curium has no stable isotope, so this crystal is radioactive.", "The gap in r²SCAN is typically 20 to 30% too narrow, by our tests.", "With spin–orbit coupling a gap in r²SCAN is usually too narrow, so it needn't be nearer the real one than the gap without.", "r²SCAN can choose the wrong magnetic order, or give one to a crystal that really has none."], "structure": {"cell": {"a": 8.783, "c": 5.874}, "sites": [["Cm", "8h", 0.1059, 0.3204, 0], ["Re", "4e", 0, 0, 0.3101], ["O", "4d", 0, 0.5, 0.25], ["O", "16i", 0.096, 0.809, 0.2423]], "relaxed_in": "r²SCAN", "before_relaxation": {"source": "a guess, made by putting other elements into another crystal's structure, with its cell estimated from like compounds, by learned potentials and a fit to DFT's volumes", "space_group": "I4/m", "cell": {"a": 8.738, "c": 5.899}, "sites": [["Cm", "8h", 0.105, 0.3212, 0], ["Re", "4e", 0, 0, 0.3072], ["O", "4d", 0, 0.5, 0.25], ["O", "16i", 0.0974, 0.8069, 0.2421]]}}, "values": {"formation_energy_eV_per_atom": -2.893, "energy_above_hull_meV_per_atom": 7, "cohesive_energy_eV_per_atom": 6.56, "band_gap_eV": 1.25, "gap_is_direct": false, "least_direct_gap_eV": 1.3, "density_g_per_cm3": 11.15, "volume_Å3_per_atom": 14.16, "magnetic_order": "antiferromagnetic", "kind_of_order_is_decided_in_this_method": true, "net_moment_μB_per_formula_unit": 0.0, "formation_energy_with_spin_orbit_eV_per_atom": -2.863, "band_gap_with_spin_orbit_eV": 1.08, "dimensions_of_bonding": 3, "is_polar": false, "nearest_neighbours_Å": {"Re–O": 1.92, "Cm–O": 2.35}, "neighbours": {"Cm": "8 O (2 at 2.35, 2 at 2.45 and 4 at 2.54 Å) [CmO₈ cube]", "Re": "4 O at 1.92 Å and 1 Re at 2.23 Å [ReO₄, all to one side, with angles of 88 and 156°]", "O1": "4 Cm at 2.35 Å", "O2": "1 Re at 1.92 Å and 3 Cm (1 at 2.45 and 2 at 2.54 Å)"}, "shortest_distances_of_other_pairs_Å": {"Cm–Re": 3.48, "Cm–Cm": 3.66}, "lowest_mixture_of_other_formulas": [{"formula": "Cm5Re2O12", "space_group": "C2/m", "share_of_atoms": 0.679, "formation_energy_eV_per_atom": -2.958, "structure_is_by_analogy": true}, {"formula": "Cm4Re2O11", "space_group": "P4_2/n", "share_of_atoms": 0.304, "formation_energy_eV_per_atom": -2.857, "structure_is_by_analogy": true}, {"formula": "Re", "share_of_atoms": 0.018}], "energy_above_that_mixture_meV_per_atom": -19}, "notes_on_the_results": {"notes": ["Through its 8 O, Cm shares edges with 9 Cm and 2 Re, and corners with 2 Re. Through its 4 O, Re shares edges with 4 Cm, and corners with 4 Cm.", "The formation energy is relative to antiferromagnetic distorted double hcp Cm, hcp Re and O₂ molecules.", "The crystal lies 7 meV per atom above another structure of this formula, one built by analogy with a form of Sm₂ReO₅, in space group P4/n. That structure has a formation energy of −2.900 eV per atom and 13.7 Å³ per atom, and is listed with 32 atoms in its primitive cell. On its own mesh of k-points, that structure's gap is 1.1 eV in r²SCAN (a full calculation may find another magnetic order, and a gap that differs by about 1 eV).", "The relaxed crystal is itself among the listed phases, one built by analogy with a form of La₂ReO₅.", "The band gap is indirect, from a point near k = (0.46, 0.47, 0.42) to Γ. The least direct gap lies at a point near k = (0.5, 0.5, 0.5). Here k is in the reciprocal axes of the conventional cell."]}, "run_times": {"relaxation_and_ground_state": ["r²SCAN single point, 9 runs (spin-polarised): from 20 s (16 atoms, 45 k-points) to 66 s (16 atoms, 45 k-points, light settings) on 4 vCPUs, summing to 5.9 min.", "r²SCAN single point, 7 runs (spin-polarised): from 11 s (32 atoms, 24 k-points, light settings) to 44 s (32 atoms, 32 k-points, light settings) on 16 vCPUs, summing to 2.9 min.", "r²SCAN relaxation (16 atoms, 45 k-points, spin-polarised, 7 steps): 62 s on 16 vCPUs (Intel Xeon).", "r²SCAN single point with band energies, 3 runs (16 atoms, 180 k-points, spin-polarised): from 74 s (bands at 49 k-points) to 2.0 min (bands at 79 k-points) on 16 vCPUs (Intel Xeon), summing to 4.5 min.", "r²SCAN single point with band energies (16 atoms, 32 k-points, bands at 13 k-points, spin-polarised): 85 s on 4 vCPUs (Intel Xeon).", "r²SCAN+SOC single point with band energies, 2 runs (16 atoms, 32 k-points): 96 s (bands at 13 k-points) and 14 min (with a search for the band edges over many further k-points) on 16 vCPUs.", "Together these used 6.8 vCPU-hours."]}}